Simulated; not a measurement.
{"formula": "SrGa", "space_group": "Cmcm", "property": "relaxed structure and formation energy", "method": {"name": "r²SCAN", "program": "dft", "known_error": "On alloys and other crystals with few anions or none in our tests, it missed measured formation enthalpies by 0.05 eV per atom and volumes by 1.5% on average. Its competing phases and elements may have used any of our builds. Put on one zero, their energies agreed within 0.13 meV per atom in nine of ten, but about one magnetic run in fifty ended in another state."}, "notes": ["A learned potential took the relaxation's first steps, and DFT finished it. No distortion of lower symmetry was looked for, except any that an order of spins or orbitals brings, so the crystal may be unstable against one.", "The hull is built from a list of measured and predicted phases of these elements, in the same method. Most of those were relaxed by a learned potential and then loosely by DFT, which in a few left the potential's cell as it was.", "The states at the Fermi level are averaged over about 0.1 eV.", "A label such as Sr1 counts that element's sites, in the structure's order.", "The formation energy is relative to fcc Sr (ferromagnetic in r²SCAN, unlike the real metal; the moments lower that metal by about 8 meV per Sr atom) and α-Ga."], "structure": {"cell": {"a": 4.798, "b": 14.327, "c": 7.316}, "sites": [["Sr", "4c", 0, 0.0583, 0.25], ["Sr", "4c", 0, 0.7809, 0.25], ["Ga", "8f", 0, 0.4169, 0.0753]], "relaxed_in": "r²SCAN", "before_relaxation": {"source": "a calculated one from the Alexandria database", "space_group": "Cmcm", "cell": {"a": 4.828, "b": 14.347, "c": 7.358}, "sites": [["Sr", "4c", 0, 0.0575, 0.25], ["Sr", "4c", 0, 0.7797, 0.25], ["Ga", "8f", 0, 0.415, 0.0726]]}}, "values": {"formation_energy_eV_per_atom": -0.445, "energy_above_hull_meV_per_atom": 57, "cohesive_energy_eV_per_atom": 2.76, "band_gap_eV": 0.0, "states_at_fermi_level_per_eV_per_atom": 0.86, "unenhanced_sommerfeld_coefficient_mJ_per_K2_per_mol_of_atoms": 2.04, "density_g_per_cm3": 4.16, "volume_Å3_per_atom": 31.43, "magnetic_order": "none", "dimensions_of_bonding": 3, "is_polar": false, "nearest_neighbours_Å": {"Ga–Ga": 2.56, "Sr–Ga": 3.34}, "neighbours": {"Sr1": "8 Ga (4 at 3.39 and 4 at 3.40 Å) and 5 Sr (1 at 3.97, 2 at 3.99 and 2 at 4.02 Å)", "Sr2": "6 Ga (4 at 3.34 and 2 at 3.70 Å) and 3 Sr (1 at 3.97 and 2 at 3.99 Å)", "Ga": "2 Ga at 2.56 and 2.62 Å (115° apart) and 7 Sr at 3.34 to 3.70 Å"}, "lowest_mixture_of_other_formulas": [{"formula": "Sr8Ga7", "space_group": "P2_13", "share_of_atoms": 0.833, "formation_energy_eV_per_atom": -0.481, "structure_is_from": "the Materials Project"}, {"formula": "SrGa2", "space_group": "P6/mmm", "share_of_atoms": 0.167, "formation_energy_eV_per_atom": -0.602, "structure_is_from": "the Materials Project"}], "energy_above_that_mixture_meV_per_atom": 57}, "notes_on_the_results": {"notes": ["Another structure of this formula, one built by analogy with a form of SrIn, in space group Cmcm too but with its atoms arranged differently, lies 32 meV per atom below the crystal. That structure has a formation energy of −0.476 eV per atom and 31.1 Å³ per atom, and is listed with 16 atoms in its primitive cell. On its own mesh of k-points, that structure's gap is zero in r²SCAN.", "No lower state came from starting with parallel or opposed spins."]}, "run_times": {"relaxation_and_ground_state": ["The learned potential PET-MAD, first guess at the structure, which DFT may not use (8 atoms): 14 s on 4 vCPUs (Intel Xeon).", "r²SCAN single point, 7 runs (8 atoms): from 11 s (144 k-points, light settings) to 48 s (144 k-points, spin-polarised, light settings) on 4 vCPUs (Intel Xeon), summing to 3.6 min.", "r²SCAN single point, 3 runs (spin-polarised, light settings): from 10 s (8 atoms, 144 k-points) to 20 s (16 atoms, 72 k-points) on 16 vCPUs (Intel Xeon), summing to 49 s.", "r²SCAN relaxation (8 atoms, 160 k-points, 5 steps): 10 s on 16 vCPUs (Intel Xeon).", "r²SCAN single point with band energies (8 atoms, 192 k-points, bands at 190 k-points): 14 s on 16 vCPUs (Intel Xeon).", "Together these used 35 vCPU-minutes."]}}